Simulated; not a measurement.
{"formula": "CaSn3", "space_group": "Pm-3m", "property": "orbital make-up of the electronic states", "method": {"name": "r²SCAN, with Löwdin's projections of the states", "program": "our DFT code", "known_error": "In our tests on 61 crystals, our DFT code and VASP agreed within 0.05 eV on a centre and 1 point on a share nine times in ten, but another choice of orbitals often changes a share by 10 to 60% of itself, and typically moves a centre by 0.1 eV, or by 0.3 for an early metal's d and 0.7 for a metal's p."}, "notes": ["Our DFT code projects the states on free atoms' orbitals, made orthogonal by Löwdin's method, and our own script averages over energy, so counts and shares are approximate.", "A shell's centre is the mean energy of the middle 80% of its filled states, over all its element's atoms, and its marks are the means around their 10% and 90% points. Its count includes its share of the bonds, so a formally empty shell has one too.", "Energies are from the Fermi level, and states are counted down to −17 eV. A shell may have gaps between its marks, so its centre is a mean and needn't be a level. Weight in a distant band can pull a mark far out, and the centre too.", "Densities of states are of both spins, and are converged to about 5%, except beside narrow peaks and in dips. Those at the Fermi level are averaged over about 0.1 eV, so beside a steep edge they take in its tail.", "The rest of the states lies in shells that aren't named, such as most elements' outer s, or in no orbital, as between the atoms. Most metals' empty p shells aren't projected on, so their neighbours' counts and shares take in part of that weight.", "The empty d shell of Ca is projected on for the shares, and not for the counts.", "The d shell of Ca is wide enough to take in part of the neighbours' states, so its weight at the Fermi level can be too high.", "These states are calculated without spin–orbit coupling, which would split Sn 5p.", "The remaining notes are on the crystal's structure and ground state.", "r²SCAN puts grey tin, the reference for Sn, about 0.1 eV per atom too far below white tin, the metal (against the real difference in Mehl et al., arXiv:2010.07168). So a metal's formation energy can be about 0.1 eV too high for each Sn atom, as our fit to measured intermetallics also finds, with a wide scatter. That changes its energy above the hull only where elemental Sn is a competing phase."], "caution": "The crystal's structure or ground state is in some doubt; see the notes after the results.", "values": {"filled_shells": {"Sn 5s": {"electrons_per_atom": 1.7, "centre_eV": -6.91, "lower_mark_eV": -9.7, "upper_mark_eV": -2.1}, "Sn 5p": {"electrons_per_atom": 2.7, "centre_eV": -2.9, "lower_mark_eV": -7.6, "upper_mark_eV": -0.7}}, "states_at_the_fermi_level_per_eV_per_atom": 0.24, "mean_states_per_eV_per_atom_in_ranges_from_the_fermi_level": {"−1.5 to 0 eV": 0.46, "−0.3 to 0 eV": 0.2, "0 to 0.3 eV": 0.31, "0 to 1.5 eV": 0.49}, "shares_at_the_fermi_level_percent": {"Sn 5p": 68, "Ca 3d": 20, "Sn 5s": 8, "the rest": 5}, "states_at_the_fermi_level_per_eV_per_atom_of_its_element": {"Ca 3d": 0.19, "Sn 5s": 0.025, "Sn 5p": 0.21}}, "structure": {"cell": {"a": 4.739}, "sites": [["Ca", "1a", 0, 0, 0], ["Sn", "3c", 0, 0.5, 0.5]], "relaxed_in": "r²SCAN", "starting_structure": "a measured one from the Crystallography Open Database"}, "ground_state": {"method": "r²SCAN", "program": "our DFT code", "energy_above_hull_meV_per_atom": 53, "magnetic_order": "none"}, "notes_on_the_results": {"notes": ["Within 1.5 eV of the Fermi level the density of states, per eV and atom and averaged over about 0.1 eV, is highest (0.71) at −0.60 eV. Within 1.5 eV of the Fermi level it is lowest (0.17) at −0.10 eV.", "The remaining notes are on the crystal's structure and ground state.", "Learned potentials relaxed some other structures of this formula and put them higher, and DFT didn't calculate them, so one may still be lower."]}, "run_times": {"this_property": ["Our DFT code, r²SCAN single point with density of states, 2 runs (4 atoms, 8×8×8 k-mesh, 14×14×14 k-mesh for the density of states): 9 s each on 4 vCPUs (AMD EPYC).", "Of these, the runs added for the analysis of the shells (methods run: r²SCAN) used 36 vCPU-seconds.", "Of these, the runs added for the analysis of the Fermi level (methods run: r²SCAN) used 36 vCPU-seconds.", "A calculation may also rest on runs that weren't added for it."]}}